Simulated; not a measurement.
{"formula": "Ta", "space_group": "P-42_1m", "property": "electron–phonon coupling and superconductivity", "method": {"name": "Harmonic phonons and their coupling to the electrons by linear response in r²SCAN, without spin–orbit coupling, and then the isotropic Eliashberg equations, with an assumed μ* of 0.13, the conventional value (arXiv:cond-mat/9604124), which we take at the phonons' root mean square energy", "program": "dft", "known_error": "In our tests on 39 superconductors it gave 0.3 to 5.5 times the measured transition temperature, and typically 1.3 times, on 20 its λ was typically 1.5 times the value inferred from experiment, and a few metals that hardly superconduct, or don't, got transitions of up to 12 K."}, "notes": ["The mesh of phonons stands for a supercell 14 Å wide. The electrons' smearing of 0.4 eV, with which the phonons were calculated, can hide a weak charge-density wave. For the sums over the Fermi surface, the phonons and their coupling were interpolated onto a much denser mesh.", "With an eighth of the points on the mesh for the Fermi surface, λ comes out within 1%, and the transition within 0.1 K. The full mesh's density of states is within 3% of the converged one. The phonons' own mesh wasn't refined. At q = (0.5, 0, 0), q = (0.5, 0, 0.5), q = (0.5, 0.5, 0) and q = (0.5, 0.5, 0.5) in the reciprocal axes of the cell that is given, where a distortion would double the primitive cell, the phonons are merely interpolated, so an instability there could be missed.", "Spin–orbit coupling is left out, which may matter with Ta.", "Our own script gets the gap at 0 K, which is Δ and not 2Δ, from the isotropic transition by Mitrović's fit, the coherence length from that gap, and the penetration depth from λ and the plasma energy, as means over directions for a crystal without defects."], "caution": "Some of these results are doubtful; see the notes after them.", "values": {"electron_phonon_coupling_lambda": 0.65, "three_lowest_branches_share_of_lambda_percent": 9, "most_strongly_coupled_share_of_the_zone_that_gives_half_of_lambda_percent": 46, "superconducting_temperature_K": 2.6, "superconducting_temperature_at_other_mu_star_K": {"0.10": 3.7, "0.16": 1.8}, "superconducting_temperature_anisotropic_K": 3.2, "superconducting_temperature_by_mcmillans_formula_K": 2.9, "superconducting_temperature_by_allen_and_dynes_formula_K": 3.0, "superconducting_gap_meV": 0.41, "gap_spread_percent": 28, "london_penetration_depth_nm": 140, "coherence_length_nm": 51, "sommerfeld_coefficient_with_phonon_enhancement_mJ_per_K2_per_mol_of_formula_units": 3.5, "states_of_both_spins_at_fermi_level_per_eV_per_atom": 0.91, "plasma_energy_eV": 1.9, "root_mean_square_fermi_speed_1e6_m_per_s": 0.16, "coupling_weighted_logarithmic_mean_phonon_energy_meV": 12, "coupling_weighted_root_mean_square_phonon_energy_meV": 14, "lambda_times_mean_square_phonon_energy_meV2": 130, "phonon_energy_below_which_half_of_lambda_lies_meV": 13, "highest_phonon_energy_meV": 29}, "measured": ["Measured on Ta (Im-3m): Sommerfeld coefficient 5.86 mJ/(K²·mol of atoms).", "Measured on Ta (Im-3m): Sommerfeld coefficient 6.02 mJ/(K²·mol of atoms).", "Measured on Ta (cubic, Im-3m): Sommerfeld coefficient 5.7 mJ/(K²·mol of atoms).", "Measured on Ta (Im-3m): electron–phonon coupling constant 0.65 (by McMillan's formula, from Tc and Debye temperature, mu* = 0.13).", "Measured on Ta (Im-3m): electron–phonon coupling constant 0.67 (by McMillan's formula, inverted McMillan formula from Tc and the Debye temperature).", "Measured on Ta (Im-3m): electron–phonon coupling constant 0.69 (tunnelling).", "Measured on Ta (Im-3m): plasma energy 7.2 eV (295 K, Drude fit).", "Measured on Ta (bcc, Im-3m): superconducting temperature 4.47 K.", "Measured on Ta (A2, Im-3m): superconducting temperature 4.39 K.", "Measured on Ta (Im-3m): superconducting temperature 4.38 K (zero magnetic field)."], "structure": {"cell": {"a": 10.212, "c": 5.303}, "sites": [["Ta", "2c", 0, 0.5, 0.2526], ["Ta", "4e", 0.1051, 0.6051, 0.7532], ["Ta", "4e", 0.3187, 0.8187, 0.0003], ["Ta", "4e", 0.3188, 0.8188, 0.4987], ["Ta", "8f", 0.0345, 0.8717, 0.7524], ["Ta", "8f", 0.0674, 0.7607, 0.2523]], "relaxed_in": "r²SCAN", "starting_structure": "a measured one from the Crystallography Open Database"}, "ground_state": {"method": "r²SCAN", "program": "dft", "energy_above_hull_meV_per_atom": 0, "magnetic_order": "none"}, "notes_on_the_results": {"notes": ["The density of states is averaged over much less than 0.1 eV, and a mean over that range differs from it.", "The anisotropic transition temperature is from equations that let the gap vary over the Fermi surface, and follow the density of states away from the Fermi level. At a quarter of that temperature, the middle 90% of the states at the Fermi level have gaps of 0.44 to 0.57 meV, a spread of 28% of their mean.", "The remaining notes are on the crystal's structure and ground state.", "The crystal's structure is within 0.1 Å of space group P4_2/mnm."]}, "run_times": {"this_property": ["r²SCAN single point (30 atoms, 24 k-points): 24 s on 4 vCPUs (Intel Xeon 6975P-C).", "r²SCAN relaxation (30 atoms, 72 k-points, 4 steps): 26 s on 16 vCPUs (AMD EPYC).", "r²SCAN relaxation (30 atoms, 160 k-points, 3 steps): 1.7 min on 4 vCPUs (Intel Xeon 6975P-C).", "r²SCAN DFPT electron–phonon coupling with its ground state, Boltzmann resistivity and Eliashberg equations (30 atoms, 32 k-points, 4-point q-mesh, 864-point fine k- and q-mesh): 3.8 h on 60 vCPUs (Intel Xeon).", "Together these used 230 vCPU-hours."]}}